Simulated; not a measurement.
{"formula": "CsLi2CeCl6", "space_group": "R-3", "property": "band gap", "method": {"name": "HSE06, without phonons or spin–orbit coupling", "program": "dft", "known_error": "We have no test on such magnets, and in our tests on 44 magnetic insulators of 3d metals HSE06 missed the measured gap by 0.7 eV on average."}, "notes": ["Coordinates of k are in the reciprocal axes of the conventional cell.", "The remaining notes are on the crystal's structure and ground state.", "r²SCAN+U can choose the wrong magnetic order, or give one to a crystal that really has none."], "caution": "The crystal's structure or ground state is in some doubt; see the notes after the results.", "structure": {"cell": {"a": 6.733, "c": 24.96}, "sites": [["Cs", "3a", 0, 0, 0], ["Li", "6c", 0, 0, 0.1717], ["Ce", "3b", 0, 0, 0.5], ["Cl", "18f", 0.0012, 0.3503, 0.442]], "relaxed_in": "r²SCAN+U (U = 1 eV on Ce)", "starting_structure": "a calculated one from the Alexandria database"}, "values": {"band_gap_eV": 4.85, "gap_type": "direct", "valence_top_at": "zone-boundary point k = (0.5, 0, 0.5)", "conduction_bottom_at": "zone-boundary point k = (0.5, 0, 0.5)", "least_direct_gap_eV": 4.85, "sizes_of_the_largest_moments_within_atomic_spheres_μB": {"Ce": 0.98}}, "ground_state": {"method": "r²SCAN+U", "program": "dft", "energy_above_hull_meV_per_atom": 41, "band_gap_eV": 2.16, "magnetic_order": "ferromagnetic", "kind_of_order_is_decided_in_this_method": false}, "notes_on_the_results": {"notes": ["Both edges belong to the majority spin.", "The valence bands are as high at the zone-boundary point k = (0, 0.5, 1), to within 0.01 eV.", "The remaining notes are on the crystal's structure and ground state.", "The magnetic order is undecided, since the lowest states are too close to rank with confidence."]}, "run_times": {"this_property": ["HSE06 single point with band energies (10 atoms, 25 k-points, bands at 4 k-points, spin-polarised): 2.1 min on 16 vCPUs (Intel Xeon)."]}}